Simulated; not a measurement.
{"formula": "LiLa2Pt4Ge3", "space_group": "P-4m2", "property": "electric field gradients and quadrupole couplings", "method": {"name": "r²SCAN", "program": "our DFT code", "known_error": "In our tests on 74 crystals, 83 quadrupole couplings of various elements lay typically 10% from the measured ones, and within 25% four times in five, though small ones can be far off."}, "notes": ["The gradients are for atoms at rest. Vzz is the tensor's principal value of largest size. A coupling is the size of eQVzz/h, for the isotope's tabulated quadrupole moment Q (Stone, IAEA, INDC(NDS)-0833, 2021). A site's number counts its element's sites in the structure's order. The gradients are calculated with harder PAW data than usual, which can change the gradients at elements other than Pt by about a tenth.", "Spin–orbit coupling is left out, which can move the gradients at and beside Pt. In our tests it moved some heavy elements' by next to nothing, and Bi's in Bi₂Se₃ by over half."], "caution": "Some of these results are doubtful; see the notes after them.", "structure": {"cell": {"a": 4.33, "c": 10.213}, "sites": [["Li", "1a", 0, 0, 0], ["La", "2g", 0, 0.5, 0.2456], ["Pt", "1c", 0.5, 0.5, 0.5], ["Pt", "1d", 0, 0, 0.5], ["Pt", "2g", 0, 0.5, 0.872], ["Ge", "1b", 0.5, 0.5, 0], ["Ge", "2g", 0, 0.5, 0.631]], "relaxed_in": "r²SCAN", "starting_structure": "a calculated one from the Alexandria database"}, "values": {"sites": {"Li": {"Vzz_1e21_V_per_m2": 0.12, "asymmetry": 0.0, "isotope": "7Li", "quadrupole_coupling_size_MHz": 0.112, "highest_NQR_line_MHz": 0.056}, "La": {"Vzz_1e21_V_per_m2": -5.48, "asymmetry": 0.04, "isotope": "139La", "quadrupole_coupling_size_MHz": 27.3, "highest_NQR_line_MHz": 5.84}, "Ge1": {"Vzz_1e21_V_per_m2": 2.15, "asymmetry": 0.0, "isotope": "73Ge", "quadrupole_coupling_size_MHz": 10.2, "highest_NQR_line_MHz": 1.7}, "Ge2": {"Vzz_1e21_V_per_m2": -1.4, "asymmetry": 0.67, "isotope": "73Ge", "quadrupole_coupling_size_MHz": 6.66, "highest_NQR_line_MHz": 1.07}}}, "ground_state": {"method": "r²SCAN", "program": "our DFT code", "energy_above_hull_meV_per_atom": 0, "magnetic_order": "none"}, "notes_on_the_results": {"notes": ["At Pt1, a coarser mesh of k-points changes the gradient by 8%.", "At Pt2, a coarser mesh of k-points changes the gradient by 9%.", "By Löwdin's projections, Pt1's d orbitals hold 9.00 electrons, and dxy + dx²−y² − (dxz + dyz)/2 − dz² is −0.02, with z along the axis of Vzz; Pt2's d orbitals hold 8.99 electrons, and dxy + dx²−y² − (dxz + dyz)/2 − dz² is +0.03, with z along the axis of Vzz; Pt3's d orbitals hold 9.08 electrons, and dxy + dx²−y² − (dxz + dyz)/2 − dz² is −0.13, with z along the axis of Vzz. These counts move charge from anions to cations, so they compare only between sites with like neighbours, and to about 0.03 electron. A positive imbalance makes Vzz more positive, but uneven p orbitals, which aren't counted, often outweigh it.", "The gradient at Pt1, Pt2 and Pt3 is what is left of large parts that cancel. In our repeats of gradients over 0.3 × 10²¹ V/m² that passed our other checks, our DFT code's and VASP's sizes differed by over a quarter at 3 of 36 sites of Pd and 12 of 55 of Pt.", "At Li, La, Ge1 and Ge2, a coarser mesh of k-points may change the gradient by up to a quarter, or by 0.04 × 10²¹ V/m² where it is small."]}, "run_times": {"this_property": ["Our DFT code, r²SCAN single point with electric field gradients (10 atoms, 2,048 k-points, 800 eV cutoff): 4.0 min on 16 vCPUs (Intel Xeon).", "Our DFT code, r²SCAN single point with electric field gradients (10 atoms, 968 k-points, 800 eV cutoff): 4.7 min on 4 vCPUs (Intel Xeon).", "Our DFT code, r²SCAN single point (10 atoms, 486 k-points): 42 s on 4 vCPUs (Intel Xeon).", "Together these used 86 vCPU-minutes."]}}